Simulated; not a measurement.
{"formula": "LiGaSi", "space_group": "F-43m", "property": "relaxed structure and formation energy", "method": {"name": "r²SCAN", "program": "dft", "known_error": "On alloys and other crystals with few anions or none in our tests, it missed measured formation enthalpies by 0.05 eV per atom and volumes by 1.5% on average. Its competing phases and elements may have used one too. Put on one zero, their energies agreed within 0.13 meV per atom in nine of ten, but about one magnetic run in fifty ended in another state."}, "notes": ["A learned potential took the relaxation's first steps, and DFT finished it. No distortion of lower symmetry was looked for, except any that an order of spins or orbitals brings, so the crystal may be unstable against one.", "The hull is built from a list of measured and predicted phases of these elements, in the same method. Most of those were relaxed by a learned potential and then loosely by DFT, which in a few left the potential's cell as it was.", "The formation energy is relative to bcc Li, α-Ga and diamond Si.", "A real form can lie above another if it is made at high pressure or temperature. DFT can also misrank two forms, as r²SCAN puts rutile above anatase, and hcp Co above bcc."], "caution": "Some of these results are doubtful; see the notes after them.", "values": {"formation_energy_eV_per_atom": -0.209, "energy_above_hull_meV_per_atom": 44, "cohesive_energy_eV_per_atom": 3.24, "band_gap_eV": 0.32, "gap_is_direct": false, "least_direct_gap_eV": 1.76, "density_g_per_cm3": 3.51, "volume_Å3_per_atom": 16.5, "magnetic_order": "none", "dimensions_of_bonding": 3, "is_polar": false, "nearest_neighbours_Å": {"Ga–Si": 2.52, "Li–Ga": 2.52}, "neighbours": {"Li": "4 Ga at 2.52 Å and 6 Si at 2.91 Å", "Ga": "4 Si at 2.52 Å and 4 Li at 2.52 Å", "Si": "4 Ga at 2.52 Å and 6 Li at 2.91 Å"}, "lowest_mixture_of_other_formulas": [{"formula": "Li11Ga12", "space_group": "Pm", "share_of_atoms": 0.639, "formation_energy_eV_per_atom": -0.379, "structure_is_from": "our own calculations"}, {"formula": "Si", "share_of_atoms": 0.306}, {"formula": "LiSi", "space_group": "I4_1/a", "share_of_atoms": 0.056, "formation_energy_eV_per_atom": -0.207, "structure_is_from": "the Materials Project"}], "energy_above_that_mixture_meV_per_atom": 44}, "measured": ["Measured: volume 18.83 Å³/atom (diffraction)."], "structure": {"cell": {"a": 5.828}, "sites": [["Li", "4a", 0, 0, 0], ["Ga", "4c", 0.25, 0.25, 0.25], ["Si", "4b", 0.5, 0.5, 0.5]], "relaxed_in": "r²SCAN", "before_relaxation": {"source": "a calculated one from the Materials Project", "space_group": "F-43m", "cell": {"a": 5.887}, "sites": [["Li", "4a", 0, 0, 0], ["Ga", "4c", 0.25, 0.25, 0.25], ["Si", "4b", 0.5, 0.5, 0.5]]}}, "notes_on_the_results": {"notes": ["With a gap as narrow as this crystal's, r²SCAN can put the wrong valley lowest, as it does in Ge.", "Another structure of this formula, one built by analogy with a form of LiGaGe, in space group P6_3mc, lies 37 meV per atom below the crystal. That structure has a formation energy of −0.247 eV per atom and 16.1 Å³ per atom, and is listed with 6 atoms in its primitive cell. On its own mesh of k-points, that structure's gap is zero in r²SCAN.", "The relaxed crystal is itself among the listed phases, one from the Materials Project, and the Materials Project or the COD lists a sample in its space group.", "No moments survive from a start with parallel spins.", "The band gap is indirect, from Γ to X. The least direct gap lies at a point near k = (0.06, 0.05, 0). Here k is in the reciprocal axes of the conventional cell.", "In r²SCAN, a gap as narrow as this crystal's is often half the real one, or less."]}, "run_times": {"relaxation_and_ground_state": ["r²SCAN single point, 4 runs (3 atoms): from 4 s (6×6×6 k-mesh, spin-polarised) to 5 s (6×6×6 k-mesh, light settings) on 4 vCPUs (AMD EPYC), summing to 19 s.", "r²SCAN relaxation (3 atoms, 7×7×7 k-mesh, 4 steps): 5 s on 4 vCPUs (AMD EPYC).", "r²SCAN single point with band energies, 5 runs (3 atoms, 432 k-points): from 4 s (bands at 22 k-points) to 6 s (bands at 97 k-points) on 4 vCPUs (AMD EPYC), summing to 22 s.", "Together these used 3.1 vCPU-minutes."]}}